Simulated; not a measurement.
{"formula": "SrPr2Sc2O7", "space_group": "I4/mmm", "property": "relaxed structure and formation energy", "method": {"name": "r²SCAN", "program": "our DFT code", "known_error": "On compounds of trivalent lanthanides with 4f in the core in our tests, it missed measured volumes by 1.5% and five formation enthalpies by 0.1 eV per atom on average. Its competing phases and elements may have used any of our builds. Put on one zero, their energies agreed within 0.13 meV per atom in nine of ten, but about one magnetic run in fifty ended in another state."}, "notes": ["The hull is built from a list of measured and predicted phases of these elements, in the same method. Most of those were relaxed by a learned potential and then loosely by DFT, which in a few left the potential's cell as it was.", "A label such as O1 counts that element's sites, in the structure's order.", "Our list of phases has no other structure of this formula, so none was compared.", "Pr is calculated as trivalent, with its 4f electrons held in the core, so their moment and levels are left out. Its PAW file is pslibrary's, regenerated with an added f projector that was set by agreement with VASP.", "Holding 4f in the core leaves false steps in formation energy from one lanthanide to the next. In our tests against measurement, and relative to La₂O₃, the sesquioxides in plain r²SCAN are bound too weakly by 0.4 eV for each Pr, 0.25 for Nd and 0.1 for Sm, and too strongly by up to 0.1 for Tb to Er and 0.2 for Tm. Gd's and Lu's, with 4f in the valence, are 0.15 and 0.2 too weak on that scale. The steps are smaller in alloys. The energy above the hull mostly cancels these steps. A frozen 4f shell overstates the lanthanides' contraction. In our r²SCAN tests against measured cells, insulators' volumes were typically 2% too large with Pr or Nd and 1 to 2% too small with Dy to Tm, against 0.5% too large with Y, La or Lu. Pr's filled 4f level can really lie above the anions' bands, and narrow the gap greatly. Pr₂O₃'s measured optical gap is 3.9 eV (quoted by Boust et al., arXiv:2110.00400), while in our test HSE06 gave 5.3 with Pr's 4f shell frozen.", "The gap in r²SCAN is usually too narrow, unless a real 4f level lies inside it."], "caution": "Some of these results are doubtful; see the notes after them.", "structure": {"cell": {"a": 4.035, "c": 20.705}, "sites": [["Sr", "2a", 0, 0, 0], ["Pr", "4e", 0, 0, 0.1823], ["Sc", "4e", 0, 0, 0.4016], ["O", "2b", 0, 0, 0.5], ["O", "4e", 0, 0, 0.293], ["O", "8g", 0, 0.5, 0.1084]], "relaxed_in": "r²SCAN", "before_relaxation": {"source": "a calculated one from the Open Quantum Materials Database", "space_group": "I4/mmm", "cell": {"a": 4.037, "c": 20.56}, "sites": [["Sr", "2a", 0, 0, 0], ["Pr", "4e", 0, 0, 0.1823], ["Sc", "4e", 0, 0, 0.4013], ["O", "2b", 0, 0, 0.5], ["O", "4e", 0, 0, 0.2925], ["O", "8g", 0, 0.5, 0.1086]]}}, "values": {"formation_energy_eV_per_atom": -3.584, "energy_above_hull_meV_per_atom": 49, "band_gap_eV": 4.15, "gap_is_direct": false, "least_direct_gap_eV": 4.25, "density_g_per_cm3": 5.63, "volume_Å3_per_atom": 14.04, "magnetic_order_without_4f_moments": "none", "dimensions_of_bonding": 3, "is_polar": false, "nearest_neighbours_Å": {"Sc–O": 2.03, "Pr–O": 2.29, "Sr–O": 2.85}, "neighbours": {"Sr": "12 O (4 at 2.85 and 8 at 3.02 Å) [SrO₁₂ cuboctahedron]", "Pr": "9 O (1 at 2.29, 4 at 2.53 and 4 at 2.90 Å)", "Sc": "6 O (4 at 2.03, 1 at 2.04 and 1 at 2.25 Å) [ScO₆ octahedron, uneven bonds, angles 84 to 96°]", "O1": "2 Sc at 2.04 Å (180° apart) and 4 Sr at 2.85 Å", "O2": "1 Sc at 2.25 Å and 5 Pr (1 at 2.29 and 4 at 2.90 Å)", "O3": "2 Sc at 2.03 Å (168° apart), 2 Pr at 2.53 Å and 2 Sr at 3.02 Å"}, "shortest_distances_of_other_pairs_Å": {"Pr–Sc": 3.34, "Sr–Sc": 3.51, "Sr–Pr": 3.77}, "lowest_mixture_of_other_formulas": [{"formula": "PrScO3", "space_group": "Pnma", "share_of_atoms": 0.833, "formation_energy_eV_per_atom": -3.765, "structure_is_from": "the Materials Project"}, {"formula": "SrO", "space_group": "Fm-3m", "share_of_atoms": 0.167, "formation_energy_eV_per_atom": -2.976, "structure_is_from": "the Materials Project"}], "energy_above_that_mixture_meV_per_atom": 49}, "notes_on_the_results": {"notes": ["A learned potential took the relaxation's first steps, and DFT finished it. Its relaxation looked for no distortion of lower symmetry, except any that an order of spins or orbitals brings. A separate calculation of its harmonic phonons, in the same method, gave an imaginary mode. That may mean that the crystal would distort at 0 K. These values are for the structure as given.", "Through its 12 O, Sr shares faces with 4 Sr, 2 Pr and 8 Sc, and corners with 4 Sr and 8 Pr. Through its 9 O, Pr shares faces with 1 Sr, 4 Pr and 4 Sc, edges with 4 Pr, and corners with 4 Sr, 4 Pr and 1 Sc. Through its 6 O, Sc shares faces with 4 Sr and 4 Pr, and corners with 1 Pr and 5 Sc (Sc–O–Sc 168 to 180°).", "The formation energy is relative to fcc Sr (ferromagnetic in r²SCAN, unlike the real metal; the moments lower that metal by about 8 meV per Sr atom), double hcp Pr, hcp Sc (ferromagnetic in r²SCAN, unlike the real metal; the moments lower that metal by about 40 meV per Sc atom) and O₂ molecules.", "No moments survive from a start with parallel spins.", "The band gap is indirect, from the zone-boundary point k = (0.5, 0.5, 0) to the zone-boundary point k = (0, 0, 1). The least direct gap lies at the zone-boundary point k = (0, 0, 1). Here k is in the reciprocal axes of the conventional cell."]}, "run_times": {"relaxation_and_ground_state": ["Our DFT code, r²SCAN single point, 2 runs (12 atoms): 10 s (64 k-points, spin-polarised) and 15 s (243 k-points) on 4 vCPUs (AMD EPYC).", "Our DFT code, r²SCAN relaxation (12 atoms, 64 k-points, 6 steps): 15 s on 4 vCPUs (AMD EPYC).", "Our DFT code, r²SCAN single point with band energies, 2 runs (12 atoms, 64 k-points): 11 s (bands at 8 k-points) and 14 s (bands at 53 k-points) on 4 vCPUs (AMD EPYC).", "Together these used 4.3 vCPU-minutes."]}}